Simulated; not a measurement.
{"formula": "KGdSe2", "space_group": "R-3m", "property": "magnetic ground state among collinear orders", "method": {"name": "r²SCAN+rVV10", "program": "dft", "known_error": "On compounds whose moments are Gd's in our tests, it told rightly whether a magnet has a net moment or is an antiferromagnet in 74 of 88, and gave a net moment to 14 of the 68 antiferromagnets. Its competing phases and elements may have used any of our builds. Put on one zero, their energies agreed within 0.13 meV per atom in nine of ten, but about one magnetic run in fifty ended in another state."}, "notes": ["The moments are spins alone, and a site's is that within a sphere whose radius is about 0.4 of its atom's shortest bond.", "The gap in r²SCAN+rVV10 is typically 20 to 30% too narrow, by our tests.", "The nearest spins form triangles, whose three spins can't all be opposed. So a non-collinear order, which this search leaves out, may be lower."], "caution": "Some of these results are doubtful; see the notes after them.", "values": {"magnetic_order": "antiferromagnetic", "kind_of_order_is_decided_in_this_method": true, "net_moment_μB_per_formula_unit": 0.0, "site_moments_μB": {"Gd": [6.99, -6.99]}, "list_of_orders": [{"order": "the ground state's order (spins opposed in 2/3 of the Gd–Gd pairs at 4.22 Å, 1/3 at 7.31 Å and 1/3 at 7.94 Å)", "energy_meV_per_magnetic_atom": -1.7}, {"order": "spins opposed in 2/3 of the Gd–Gd pairs at 4.22 Å, 2/3 at 7.31 Å and 1/3 at 7.94 Å", "energy_meV_per_magnetic_atom": -1.7}, {"order": "spins opposed in 2/3 of the Gd–Gd pairs at 4.22 Å, 2/3 at 7.31 Å and 2/3 at 7.94 Å", "energy_meV_per_magnetic_atom": -1.7}, {"order": "spins opposed in none of the Gd–Gd pairs at 4.22 Å, none at 7.31 Å and all at 7.94 Å", "energy_meV_per_magnetic_atom": 0.0}, {"order": "parallel spins", "energy_meV_per_magnetic_atom": 0}]}, "structure": {"cell": {"a": 4.219, "c": 22.66}, "sites": [["K", "3a", 0, 0, 0], ["Gd", "3b", 0, 0, 0.5], ["Se", "6c", 0, 0, 0.2365]], "relaxed_in": "r²SCAN+rVV10", "starting_structure": "a calculated one from the Alexandria database"}, "ground_state": {"method": "r²SCAN+rVV10", "program": "dft", "energy_above_hull_meV_per_atom": 0}, "notes_on_the_results": {"notes": ["By their coarse meshes of k-points, the list's energies can be several meV off.", "Spins are opposed in 2/3 of the Gd–Gd pairs at 4.22 Å. The spins form (110) layers 2.1 Å apart, two up and two down.", "This is the lowest state found from five collinear starts. The list's distances and energies, per Gd, are from rougher runs with fewer k-points, on the structure relaxed from parallel spins. With the full k-points, and relaxed only where that promised a gain, this state lies 1.7 meV per Gd below parallel spins. Relaxing this order promised next to no gain, so its structure is the one to which the parallel start relaxed."]}}